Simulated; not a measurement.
{"formula": "YMg2Ti3S8", "space_group": "R-3m", "property": "refractive index and optical absorption", "method": {"name": "r²SCAN by independent particles, moved to HSE06's gap, without excitons, local fields, phonons or spin–orbit coupling", "program": "dft", "known_error": "We have no test on magnets, and in our tests on 54 other crystals with direct gaps over 1.2 eV, it missed the refractive index measured below the gap by 3% on average."}, "notes": ["HSE06 can hold up moments and open a false gap in a compound that is really a metal, as many with one d electron or a mixed valence are.", "The onsets share the error of HSE06's gap. In our tests on 44 magnetic insulators of 3d metals, HSE06 missed the measured gap, mostly an edge of absorption, by 0.7 eV on average, and was usually too wide.", "The remaining notes are on the crystal's structure and ground state.", "r²SCAN can choose the wrong magnetic order, or give one to a crystal that really has none."], "caution": "Some of these results are doubtful; see the notes after them.", "structure": {"cell": {"a": 7.385, "c": 18.716}, "sites": [["Y", "3a", 0, 0, 0], ["Mg", "6c", 0, 0, 0.3719], ["Ti", "9d", 0.5, 0, 0.5], ["S", "6c", 0, 0, 0.2402], ["S", "18h", 0.1604, 0.8396, 0.0931]], "relaxed_in": "r²SCAN", "starting_structure": "a calculated one from the Materials Project"}, "values": {"refractive_index_at_long_wavelengths": 2.67, "electronic_permittivity": 7.17, "refractive_index_at_589_nm": 2.14, "refractive_index_at_589_nm_by_polarisation": {"across c": 1.92, "along c": 2.58}, "birefringence_at_long_wavelengths": 0.38, "birefringence_at_589_nm": 0.66, "abbe_number": null, "onset_of_direct_absorption_at_1_per_μm_eV": 1.9, "onset_above_band_gap_eV": 0.25, "onset_of_direct_absorption_at_10_per_μm_eV": 1.91, "direct_absorption_at_589_nm_per_μm": 41, "efficiency_of_an_ideal_solar_cell_0.5_μm_thick_by_direct_absorption_percent": 20.9}, "ground_state": {"method": "r²SCAN", "program": "dft", "energy_above_hull_meV_per_atom": 71, "magnetic_order": "antiferromagnetic"}, "notes_on_the_results": {"notes": ["Every transition is moved up by 1.46 eV, which makes the least direct gap 1.90 eV, as in HSE06. The band gap in HSE06 is 1.66 eV, and without phonons nothing is absorbed between the two.", "The transition across r²SCAN's least direct gap is weak: its Kane energy 2|p|²/m is 0.04 eV, as a mean over polarisations (0.05 across c and 0.00 along c). That is summed over the 2 transitions within about 0.03 eV of the lowest. The first transition at that point whose mean Kane energy is 1 eV or more lies 2.41 eV higher. But absorption is strong just above that gap, so the transition across the least direct gap doesn't describe the edge.", "The polarisations' onsets lie close together: their spread, from where one reaches 1 per μm to where all do, is 0.01 eV.", "Up to 9 eV, the mean ε₂, smoothed by 0.1 eV, has peaks of 11 at 2.0 eV, 5.2 at 4.5 eV and 7.4 at 6.6 eV.", "Light of 589 nm lies above the direct gap, so the index there is the real part of a complex one, which we haven't tested and which can change fast with the wavelength. The mean index doesn't rise from 656 nm to 486, where it is 4.24 and 1.87, so it has no Abbe number.", "The mean indices, the absorption, its onsets and the efficiency are from n and k averaged over the three principal polarisations, whose permittivities are the eigenvalues of the complex tensor. The electronic permittivity is the mean of those eigenvalues in the static limit, and so needn't be the mean index squared. At 589 nm the three polarisations have indices of 1.92, 1.92 and 2.58, and coefficients 4πk/λ of 61, 61 and 2.6 per μm. Where the polarisations differ much, a real film or powder can be far from their mean, depending on its grains' size and orientation. Strong transitions at lower photon energies push at least one polarisation's ε₁ near or below zero there. Local fields and those transitions' lifetimes would move and weaken that resonance, so the values at this wavelength are only rough.", "Sunlight (AM1.5G) offers 23.8 mA/cm² above the band gap of 1.66 eV, of which a film 500 nm thick on a mirror, with no reflection at its front, absorbs 16.8 by direct transitions. With only the radiative loss of a perfect absorber with that gap, a film's efficiency would be 20.9%. That is as uncertain as the absorption near the edge.", "The shift exceeds the gap that it corrects, so the strength of the absorption near the edge is uncertain. Where that absorption is strong, the index is uncertain too, even at long wavelengths. In a magnet one shift for all transitions is crude, and those within an ion's own shell, which colour many such crystals, are missing.", "The remaining notes are on the crystal's structure and ground state.", "Calculated moments can open a gap as narrow as this crystal's in one that is really a metal, as r²SCAN's do in TaSe₂, though a real gap may also be wider."]}, "run_times": {"this_property": ["HSE06 single point with band energies (28 atoms, 16 k-points, bands at 3 k-points, spin-polarised): 63 s on 16 vCPUs (AMD EPYC).", "r²SCAN single point with independent-particle optics (28 atoms, 64 k-points, 267 bands, k·p interpolation between the k-points, spin-polarised): 2.3 min on 16 vCPUs (Intel Xeon).", "r²SCAN single point with independent-particle optics (28 atoms, 64 k-points, 1 k-point for the optics, 74 empty bands, spin-polarised): 46 s on 16 vCPUs (Intel Xeon).", "Together these used 65 vCPU-minutes."]}}